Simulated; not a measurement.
{"formula": "BaAg2Se2", "space_group": "C2/c", "property": "refractive index and optical absorption", "method": {"name": "r²SCAN+rVV10 by independent particles, moved to HSE06's gap, without excitons, local fields, phonons or spin–orbit coupling", "program": "dft", "known_error": "In our tests on 54 crystals with direct gaps over 1.2 eV, it missed the refractive index measured below the gap by 3% on average, while Abbe numbers were about a quarter too high, and absorption near the edge was often only half the measured."}, "notes": ["The onsets share the error of HSE06's gap. In our tests on 80 compounds of Cu or Ag, HSE06 missed the measured gap by 0.35 eV on average, and was usually too narrow.", "The remaining notes are on the crystal's structure and ground state.", "r²SCAN+rVV10 puts Cu's and Ag's filled d levels too high, so such a compound's gap is typically 0.6 to 1.1 eV too narrow, and can close."], "caution": "Some of these results are doubtful; see the notes after them.", "structure": {"cell": {"a": 5.086, "b": 16.735, "c": 6.633, "beta": 96.84}, "sites": [["Ag", "8f", 0.2347, 0.065, 0.1504], ["Ba", "4e", 0, 0.3183, 0.25], ["Se", "4e", 0, 0.6928, 0.25], ["Se", "4e", 0, 0.9354, 0.25]], "relaxed_in": "r²SCAN+rVV10", "starting_structure": "a calculated one from the Alexandria database"}, "values": {"refractive_index_at_long_wavelengths": 2.54, "electronic_permittivity": 6.44, "refractive_index_at_589_nm": 2.82, "refractive_index_at_589_nm_by_polarisation": {"at 35° from a": 2.67, "along b": 2.8, "at 42° from c": 2.99}, "birefringence_at_long_wavelengths": 0.165, "birefringence_at_589_nm": 0.321, "abbe_number": null, "onset_of_direct_absorption_at_1_per_μm_eV": 2.26, "onset_above_band_gap_eV": 0.33, "onset_of_direct_absorption_at_10_per_μm_eV": 2.92, "direct_absorption_at_589_nm_per_μm": 0.41, "efficiency_of_an_ideal_solar_cell_0.5_μm_thick_by_direct_absorption_percent": 15.6}, "ground_state": {"method": "r²SCAN+rVV10", "program": "dft", "energy_above_hull_meV_per_atom": 55, "magnetic_order": "none"}, "notes_on_the_results": {"notes": ["Every transition is moved up by 0.50 eV, which makes the least direct gap 2.01 eV, as in HSE06. The band gap in HSE06 is 1.93 eV, and without phonons nothing is absorbed between the two.", "The transition across r²SCAN+rVV10's least direct gap, at Γ, is weak: its Kane energy 2|p|²/m is 0.60 eV, as a mean over polarisations. The first transition at that point whose mean Kane energy is 1 eV or more lies 0.80 eV higher.", "Some polarisation reaches 1 per μm at 2.08 eV, and at 2.63 eV all of them do, a spread of 0.55 eV. The first polarisation lies at 22° from c and the last along b, 90° apart.", "Up to 9 eV, the mean ε₂, smoothed by 0.1 eV, has a peak of 9.0 at 4.3 eV.", "Light of 589 nm lies above the direct gap, so the index there is the real part of a complex one, which we haven't tested and which can change fast with the wavelength. The mean index rises by 0.2461 from 656 to 486 nm, for an Abbe number of 7.4, which doesn't count, since the crystal absorbs at or near those wavelengths.", "Sunlight (AM1.5G) offers 16.3 mA/cm² above the band gap of 1.93 eV, of which a film 500 nm thick on a mirror, with no reflection at its front, absorbs 10.5 by direct transitions. With only the radiative loss of a perfect absorber with that gap, a film's efficiency would be 15.6%.", "The remaining notes are on the crystal's structure and ground state.", "The crystal lies 55 meV per atom above another structure of this formula, one built by analogy with a form of BaAg₂Te₂, in space group Pnma."]}, "run_times": {"this_property": ["HSE06 single point with band energies (10 atoms, 60 k-points, bands at 6 k-points): 33 s on 16 vCPUs (AMD EPYC).", "r²SCAN+rVV10 single point with independent-particle optics (10 atoms, 60 k-points, 141 bands, k·p interpolation between the k-points): 67 s on 4 vCPUs (AMD EPYC).", "r²SCAN+rVV10 single point with independent-particle optics (10 atoms, 60 k-points, 1 k-point for the optics, 29 empty bands): 31 s on 4 vCPUs (AMD EPYC).", "Together these used 15 vCPU-minutes."]}}